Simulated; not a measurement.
{"formula": "Ca3Al2As4", "space_group": "C2/c", "property": "surface energy and band edges", "of": {"face": "(1 1 0)", "termination": "As, with Al at 0.11 Å beneath it as cut"}, "method": {"name": "r²SCAN on a slab, with HSE06 for the band edges that are marked so", "program": "dft", "known_error": "In our tests on ten faces, ionisation energies were on average 0.4 eV off in HSE06 and 0.8 in r²SCAN, and up to 1.1 and 1.7 too low (MgO), and seven faces' affinities 0.3 and 0.4 eV off on average, and up to 0.9 and 1.2; the surface energy is untested."}, "notes": ["The cut breaks 11.0 Ca–As (2.90 to 3.01 Å) and 3.7 Al–As (2.51 Å) bonds per nm², besides 1.8 Al–Al (3.06 Å) contacts, for the two new faces together.", "The slab is bare and stoichiometric. A learned potential (PET-OMat) chose its cut and starting positions, from which r²SCAN relaxed it, with its middle held. A reconstruction may have been missed.", "The remaining notes are on the crystal's structure and ground state.", "The gap in r²SCAN is typically 20 to 30% too narrow, by our tests."], "values": {"surface_energy_J_per_m2": 0.81, "ionisation_energy_eV": 3.99, "electron_affinity_eV": 2.54, "ionisation_energy_hse06_eV": 4.12, "electron_affinity_hse06_eV": 2.39, "gap_at_face_eV": 1.44, "tensile_surface_stress_averaged_over_directions_N_per_m": 0.8, "outer_atoms_move_out_from_slab_middle_A": {"As": 0.18}}, "structure": {"cell": {"a": 12.982, "b": 10.108, "c": 6.636, "beta": 90.79}, "sites": [["Ca", "4e", 0, 0.0988, 0.25], ["Ca", "8f", 0.1214, 0.372, 0.9758], ["Al", "8f", 0.2038, 0.1241, 0.5891], ["As", "8f", 0.1115, 0.3294, 0.4763], ["As", "8f", 0.1544, 0.088, 0.9381]], "relaxed_in": "r²SCAN", "starting_structure": "a calculated one from the Materials Project", "slab": {"atoms": 54, "thickness_A": 23.9, "surface_cell": {"a": 6.64, "b": 8.23, "gamma": 89.4}}}, "ground_state": {"method": "r²SCAN", "program": "dft", "energy_above_hull_meV_per_atom": 0, "magnetic_order": "none"}, "notes_on_the_results": {"notes": ["Another cut of this face gives 0.84 J/m²."]}, "run_times": {"this_property": ["The learned potential PET-OMat, first guess at the structure, which DFT may not use (18 atoms): 14 s on 4 vCPUs (AMD EPYC).", "The learned potential PET-OMat, screening and relaxations of candidate slabs, 3 runs (at most 128 atoms): from 94 s (1 face) to 6.0 min (13 faces) on 16 vCPUs (AMD EPYC), summing to 9.4 min.", "r²SCAN relaxation in a fixed cell (72 atoms, 4 k-points, cell with vacuum, 5 steps): 5 s on one H100 GPU.", "r²SCAN relaxation in a fixed cell, 6 runs (cell with vacuum): from 10 s (36 atoms, 6 k-points, 4 steps) to 4.9 min (108 atoms, 2 k-points, 6 steps) on 16 vCPUs, summing to 7.4 min.", "r²SCAN relaxation in a fixed cell (72 atoms, 2 k-points, cell with vacuum, 5 steps): 2.5 min on 4 vCPUs (Intel Xeon 6975P-C).", "r²SCAN single point, 8 runs: from 11 s (18 atoms, 36 k-points) to 6.3 min (72 atoms, 6 k-points, cell with vacuum) on 4 vCPUs, summing to 10 min.", "r²SCAN single point, 14 runs: from 12 s (36 atoms, 12 k-points, cell with vacuum) to 6.1 min (108 atoms, 28 k-points, cell with vacuum) on 16 vCPUs, summing to 17 min.", "r²SCAN single point with band energies, 4 runs (cell with vacuum): from 43 s (54 atoms, 12 k-points, bands at 20 k-points) to 7.6 min (108 atoms, 6 k-points, bands at 17 k-points) on 16 vCPUs, summing to 13 min.", "r²SCAN single point with band energies, 2 runs (18 atoms, bands at 1 k-point): 14 s (16 k-points) and 21 s (36 k-points) on 4 vCPUs (Intel Xeon).", "HSE06 single point with band energies (18 atoms, 36 k-points, bands at 1 k-point): 28 s on 32 vCPUs (AMD EPYC).", "HSE06 single point, 4 runs (cell with vacuum): from 41 s (36 atoms, 4 k-points) to 2.5 min (72 atoms, 2 k-points) on 16 vCPUs, summing to 5.1 min.", "Together these used 15 vCPU-hours and 5 s of an H100.", "These runs were for 5 cuts of its faces together."]}}